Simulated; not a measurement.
{"formula": "Cs5P2I", "space_group": "I4/mcm", "property": "effective masses", "method": {"name": "r²SCAN+rVV10 without spin–orbit coupling or phonons, as the bare bands' conductivity masses, averaged over each edge's carriers at 300 K", "program": "The DFT code and BoltzTraP2 26.3.1"}, "notes": ["A carrier's mass is the harmonic mean over directions.", "The distance to the next band is the least at one k-point, among the states within 0.1 eV of the edge.", "Values are capped at 50 mₑ. A heavier mass is only rough, and the interpolation's noise can make it far too light.", "Coordinates of k are in the reciprocal axes of the conventional cell."], "caution": "Some of these results are doubtful; see the notes after them.", "values": {"electron_mass_mₑ": 1.1, "electron_masses_by_direction_mₑ": {"in the ab plane": 2.0, "along c": 0.56}, "electron_density_of_states_mass_mₑ": 1.3, "effective_density_of_conduction_states_at_300_K_per_cm3": 3.6e+19, "conduction_bottom_at": "Γ", "distance_to_the_next_conduction_band_eV": 0.25, "hole_mass_mₑ": 0.81, "hole_masses_by_direction_mₑ": {"in the ab plane": 0.54, "along c": "over 50"}, "hole_density_of_states_mass_mₑ": 2.6, "effective_density_of_valence_states_at_300_K_per_cm3": 1.1e+20, "valence_top_at": "zone-boundary point k = (0.5, 0.5, 0)", "distance_to_the_next_valence_band_eV": 0.0}, "structure": {"cell": {"a": 9.205, "c": 16.582}, "sites": [["Cs", "4c", 0, 0, 0], ["Cs", "16l", 0.1844, 0.6844, 0.1314], ["P", "8h", 0.4116, 0.9116, 0], ["I", "4a", 0, 0, 0.25]], "relaxed_in": "r²SCAN+rVV10", "starting_structure": "a calculated one from the Alexandria database"}, "ground_state": {"method": "r²SCAN+rVV10", "program": "dft", "energy_above_hull_meV_per_atom": 9, "magnetic_order": "none"}, "notes_on_the_results": {"notes": ["Holes, whose edge lies at the zone-boundary point k = (0.5, 0.5, 0): 0.54 mₑ in the ab plane and 160 along c, with a harmonic mean of 0.81. Their density-of-states mass, with all bands and valleys, is 2.61 mₑ. At the edge's own wavevector, the next band lies 0.01 eV lower. Among the states within 0.1 eV of the edge, that vertical distance falls to zero.", "The gap of these bands, 0.36 eV, is well under HSE06's with spin–orbit coupling, 0.78, so their edges may be other states than the real ones, or have other shapes.", "The remaining notes are on the crystal's structure and ground state.", "In r²SCAN+rVV10, a gap as narrow as this crystal's is often half the real one, or less."], "on_the_method": {"known_error": "These bands' gap is far from HSE06's, which our tests don't cover, and a light band's mass can then be off by a factor of two or more."}}, "run_times": {"this_property": ["r²SCAN+rVV10 single point with band energies, 6 runs (16 atoms, 32 k-points): from 9 s (bands at 12 k-points) to 52 s (bands at 94 k-points) on 16 vCPUs, summing to 3.0 min.", "BoltzTraP2, band interpolation and Boltzmann transport (16 atoms, 6 bands, 360 irreducible k-points): 5 s on 4 vCPUs (Intel Xeon).", "Together these used 48 vCPU-minutes."]}}